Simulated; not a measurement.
{"step": "Co(CH2CHCH2)(CO)3* → Co(CH2CHCH)(CO)3* + H*", "covered_by": "Cl*, 12 in the cell, or 8.1 a nm²", "face": "CoSi₂(111)", "about": "Part of a network of reactions for the thermal atomic layer deposition of CoSi2 on itself. The slab was cut from the crystal at rev-vdW-DF2's lattice (a = 5.349 Å), and is 10.7 Å thick, with its lowest 50% of atoms held and Si outermost. In rev-vdW-DF2 it had the lowest surface energy of 18 endings of 9 low-index faces that aren't polar, each in its smallest cell, at chemical potentials midway between those of the film's equilibria with its two neighbouring solids. In rev-vdW-DF2's tests of this slab with Cl, CO and an adatom, a finer k-mesh than the energies' moved an energy of adsorption by up to 0.02 eV (1.6%), a wider cell (where the site was the same) by 0.01 eV (1.2%), and more held layers by 0.09 eV (7.5%), where the percentages are of those energies' mean size.", "method": "Plane-wave PAW DFT in our DFT code. rev-vdW-DF2 made the structures and vibrations, from starts that learned potentials proposed, and r²SCAN+rVV10, optB88-vdW and RPBE are single points on those structures. optB88-vdW is close kin to rev-vdW-DF2, so their agreement shows little. RPBE has no dispersion, so it binds large fragments too weakly, to the slab and to each other. A star marks what is adsorbed. Energies are electronic, with no zero-point energy unless they say so. PET-MAD ran with D3 dispersion. The slab is Co48Si96, with its lowest 72 atoms held, in a cell of 1.49 nm² by 30 Å, with a dipole correction. Its k-mesh is 2×2 shifted for structures and 3×3 shifted for energies, which are extrapolated from a Gaussian smearing of 0.2 eV. Each energy had a search for lower electronic states. rev-vdW-DF2's also tested for a magnet, and the other methods have spin only where it found one. In a bond or a structure the slab's atoms are marked (s) and the layer's (l), and z is from the slab's highest atom under the layer alone. Atoms count as bonded within 1.22 times the sum of their covalent radii plus 0.1 Å, and hollows of different stacking aren't told apart. Wavenumbers are with the slab held still, so by the reduced mass the stretch of a bond to one of its atoms is too low, by up to about half where that atom is much the lighter. The layer is held still too, so the stretch of a heavy atom's bond to one of its light atoms can be several times too low. The layer's copies are spectators, and whatever the equation names is added to them. Every structure has that same count, which stay whole on the slab but are arranged anew, and its energy is taken against the layer alone, as its own search arranged it, which needn't be the lowest way. What is added can squeeze the spectators into the rest of a small cell, which can cost more than on a wide face at this coverage. Only a metal atom that is added, bare or in a complex, may bond to spectators, and not if one of its ligands is their like. Any other bond to one counts as another species, and so as another step. Whether such a layer would form, or last at a process's temperature, isn't tested here. Each reactant and product is at its lowest found, in a cell of its own with the whole layer. But Co(CH2CHCH2)(CO)3* was sought by landing the free molecule, so a lower form may lie behind a barrier. A path may pass through such a form, and the values still count from the given one.", "the_layer_alone_in_rev-vdW-DF2": {"copies_by_their_bonds": {"Cl to 1 Si": 12}, "it_rebuilds_the_face": "It moves atoms of the slab by up to about 0.9 Å."}, "search": "The learned potential PET-MAD began 18 scans and 40 guesses with the bonds half made, tried tops in 112 further arrangements of the spectators, and refined the lowest. DFT tried 3 of its lowest paths, and a lower one may exist. Moves between sites, of the spectators too, are taken to be faster than the step.", "known_errors": ["Against 15 barriers of small molecules on Ru, Rh, Ir and NiAl, derived from measurements (three are those of functionals that match molecular beams, one of them RPBE), the mean absolute error was 0.41 eV (46% of the mean size) in rev-vdW-DF2, 0.50 (55%) in r²SCAN+rVV10, 0.35 (39%) in optB88-vdW and 0.16 (18%) in RPBE. On average rev-vdW-DF2 put the 7 from the gas 0.56 eV (77%) too low, the 5 splittings on the surface 0.29 eV (31%) too low and the 3 recombinations 0.28 eV (22%) too high. In rev-vdW-DF2, 29 differences between them of over 0.2 eV (0.87 on average) were 58% off, and 86% had the right sign. So rev-vdW-DF2 missed our pass mark (0.2 eV and 25%, with differences under 50% off and 85% right in sign). RPBE met it. Trends between faces are barely tested. No measured case had a halogen, a precursor or a large ligand, or was on Mo or a silicide.", "In all 26 whole reactions that were checked against tabulated enthalpies (of metal halides, carbonyls and RuO₄), all four methods put the way from the gaseous precursor to the film too far uphill, by a mean 1.6 to 1.9 eV a molecule (47% to 57% of the mean size). Their spread doesn't show this error, and how it's shared among the steps is unknown.", "That check is of clean faces. Among spectators only two values were checked, water's binding among O on Ru and CO's barrier to burning among O on Rh (with 0.44 of a layer, against the measured 0.5), and the mean absolute error was 0.18 eV (20% of the mean size) in rev-vdW-DF2, 0.33 (37%) in r²SCAN+rVV10, 0.18 (21%) in optB88-vdW and 0.27 (30%) in RPBE. These are too few for a pass.", "A lower arrangement may exist. A fragment that is no step's reactant has seldom had such a start.", "Of 161 random states and tops on covered faces, a search twice as long from another seed found one lower by over 0.1 eV for 29 (18%), by 1.12 eV at most, and only a higher one for 25. It found one for 1 of the 2 that had none.", "In 14 random cases with no spin in the narrower cells, VASP's r²SCAN+rVV10 gave the saddles' heights over their two ends within 0.008 eV of this program's on average (1.0% of their mean size), and 0.04 eV at worst."], "outcome": "The top is a saddle that was converged on DFT's forces, with a negative curvature along its mode. DFT relaxations from its two sides gave the structures before and after it. Those could stop at 0.05 eV/Å, so either may be a shelf and no true minimum.", "top_above_the_reactants_eV": {"covered": {"rev-vdW-DF2": 2.01, "r²SCAN+rVV10": 2.21, "optB88-vdW": 2.01, "RPBE": 3.26, "range": "1.25 eV, 53% of their mean size (0.20 eV without RPBE)"}, "clean": {"rev-vdW-DF2": -0.02, "r²SCAN+rVV10": -0.35, "optB88-vdW": 0.23, "RPBE": 0.8}}, "top_above_the_free_molecule_eV": {"covered": {"rev-vdW-DF2": 1.59, "r²SCAN+rVV10": 1.73, "optB88-vdW": 1.42, "RPBE": 3.41, "range": "1.99 eV, 98% of their mean size (0.31 eV without RPBE)", "signs": "agree"}, "clean": {"rev-vdW-DF2": -0.58, "r²SCAN+rVV10": -0.97, "optB88-vdW": -0.45, "RPBE": 1.09}}, "rise_of_the_top_from_the_clean_face_eV": {"rev-vdW-DF2": 2.17, "r²SCAN+rVV10": 2.7, "optB88-vdW": 1.87, "RPBE": 2.33, "range": "0.83 eV, 37% of their mean size (0.83 eV without RPBE)", "signs": "agree"}, "rates": {"about": "By transition-state theory, at kT/h over the highest in free energy of the top and the two sides, with no tunnelling, diffusion or count of equivalent paths. Where two fragments meet, a constant is per site, and is to be multiplied by both coverages. The adsorbate's atoms vibrate harmonically on a rigid slab, with imaginary modes and those under 50 cm⁻¹ raised to that, which understates the entropy of what is loosely bound. They leave out the layer's own vibrations and the entropy of its arrangements. The products apart have no energy here, so no rise to them is counted.", "°C": [200, 300, 400], "forward": {"rev-vdW-DF2_zero_point_change_to_the_top_eV": -0.18, "rev-vdW-DF2_prefactor_over_the_top_at_300_°C_per_s": "8.9e+11", "log10_rate_constant_per_s": {"rev-vdW-DF2": [-7.6, -4.2, -1.7], "r²SCAN+rVV10": [-9.8, -5.9, -3.2], "optB88-vdW": [-7.6, -4.1, -1.7], "RPBE": [-21.0, -15.2, -11.1], "range": [13.4, 11.1, 9.4], "range_without_RPBE": [2.2, 1.8, 1.5]}}, "from_the_gas": {"about": "Of an ideal gas that is trapped at every collision, and then either leaves or takes this step, on 15 sites a nm². It assumes a free way to where the path begins, which may be a ready hole in the layer, so the real chance may be orders of magnitude lower.", "collisions_per_site_and_s_at_10_Pa": [6000.0, 5400.0, 5000.0], "log10_chance_per_collision_if_the_way_in_is_free": {"rev-vdW-DF2": [-20.9, -18.1, -16.0], "r²SCAN+rVV10": [-22.4, -19.3, -17.0], "optB88-vdW": [-19.1, -16.5, -14.7], "RPBE": [-40.4, -34.1, -29.7], "range": [21.3, 17.6, 15.0], "range_without_RPBE": [3.3, 2.8, 2.3]}}}, "in_rev-vdW-DF2": {"apart": {"Co(CH2CHCH2)(CO)3*": "it lies clear of the slab"}, "along_the_path": {"before": {"eV_against_the_top_on_the_structures_mesh": -0.77, "parting_C7–H9_Å": 1.09, "bonded": "it lies clear of the slab"}, "top": {"eV_against_the_top_on_the_structures_mesh": 0.0, "parting_C7–H9_Å": 1.5, "bonded": "C to 1 Si; H to 1 Co"}, "after": {"eV_against_the_top_on_the_structures_mesh": -0.25, "parting_C7–H9_Å": 2.39, "bonded": "C to 1 Si; H to 1 Co"}}, "at_the_top": {"bonds_to_the_slab_Å": {"C7–Si(s)": [1.89], "H9–Co(s)": [1.63]}, "own_bonds_Å": {"Co1–C2": 2.04, "Co1–C5": 2.13, "C2–C5": 1.42, "C5–C7": 1.42, "Co1–C10": 1.77, "C10–O11": 1.15, "Co1–C12": 1.78, "C12–O13": 1.15, "Co1–C14": 1.77, "C14–O15": 1.15}, "bader_charge_e": -0.52, "bader_charges_e": {"Co1": 0.66, "C2": -0.12, "C5": -0.07, "C7": -0.72, "C10": 0.94, "O11": -1.1, "C12": 0.94, "O13": -1.11, "C14": 0.94, "O15": -1.1}, "work_function_eV": {"the_layer_alone": 5.96, "with_it": 5.56}, "wavenumbers_cm-1": "601i 16 31 40 50 59 74 87 93 114 129 234 279 328 335 367 395 413 453 479 487 513 521 543 564 621 637 798 895 934 982 1010 1132 1187 1212 1258 1415 1469 1983 1991 2027 2996 3041 3090 3123", "to_the_nearest_spectators_Å": ["H6–Cl(l) 2.40", "H8–Cl(l) 2.75", "H9–Cl(l) 2.83"], "structure_Å": "Co1 0.00 0.00 4.36; C2 -0.17 -2.02 4.07; H3 -1.21 -2.32 4.11; H4 0.50 -2.60 4.70; C5 0.35 -1.47 2.87; H6 1.41 -1.62 2.65; C7 -0.48 -0.95 1.83; H8 -1.51 -0.69 2.11; H9 -0.92 -2.14 1.03; C10 -1.18 -0.29 5.65; O11 -1.88 -0.49 6.54; C12 1.74 0.12 4.69; O13 2.86 0.24 4.97; C14 -0.27 1.75 4.30; O15 -0.45 2.88 4.44; Si(s) 0.01 -0.50 0.07; Co(s) -1.16 -2.56 -0.53; Cl(l) 3.65 -2.26 2.09; Cl(l) -3.15 1.52 2.12; Cl(l) -3.37 -2.84 2.25"}}, "notes": ["The two faces' tops are bound in unlike ways, so their difference includes a change of path.", "Where a top lies below the reactants or the products, the barrier is only the rise to the higher of those.", "In RPBE the reactant lies above the free molecule at this structure, so barriers and rates from that state mean little there."], "doubts": ["Some of these results are doubtful; see the notes after them."], "notes_on_the_results": {"doubts": ["Co(CH2CHCH2)(CO)3*, with the layer, moves an atom of the slab by about 0.95 Å, so it doesn't simply lie on the face as that was cut."]}, "run_times": ["a search for a fragment's layers with the learned potential PET-MAD (168 atoms): 7,749 s on 16 vCPUs (AMD EPYC).", "anneals by molecular dynamics, and relaxations with a learned potential, and not DFT (156 atoms): 83 s on one shared H100.", "relaxations with a learned potential, and not DFT (156 atoms): 1 s on one shared H100.", "rev-vdW-DF2 relaxation of a slab in our DFT code, 5 runs (156 atoms): 94 to 248 s each on 16 vCPUs (AMD EPYC, Intel Xeon).", "rev-vdW-DF2 single point on a slab in our DFT code, with a search for lower electronic states, 3 runs (156 atoms): 70 to 935 s each on 16 vCPUs (AMD EPYC, Intel Xeon).", "a search for a fragment's poses with the learned potential PET-MAD (159 atoms): 2,189 s on 16 vCPUs (AMD EPYC).", "a search for a step's saddles with the learned potential PET-MAD, 2 runs (159 to 171 atoms): 4,121 to 4,545 s each on 16 vCPUs (AMD EPYC).", "a search for a fragment's poses among spectators with the learned potential PET-MAD (171 atoms): 1,758 s on 16 vCPUs (Intel Xeon).", "rev-vdW-DF2 search for a saddle and its ends in our DFT code, with the learned potential PET-MAD choosing the steps (171 atoms): 2,609 s on 16 vCPUs (AMD EPYC).", "r²SCAN+rVV10 single point on a slab in our DFT code, with a search for lower electronic states, 2 runs (156 to 171 atoms): 263 to 652 s each on 16 vCPUs (AMD EPYC, Intel Xeon).", "optB88-vdW single point on a slab in our DFT code, with a search for lower electronic states, 2 runs (156 to 171 atoms): 88 to 177 s each on 16 vCPUs (AMD EPYC, Intel Xeon).", "RPBE single point on a slab in our DFT code, with a search for lower electronic states, 2 runs (156 to 171 atoms): 64 to 91 s each on 16 vCPUs (AMD EPYC, Intel Xeon).", "a run of our DFT code that needed more memory (171 atoms): 2,002 s on 16 vCPUs (Intel Xeon).", "rev-vdW-DF2 single point on a slab in our DFT code, with a search for lower electronic states (171 atoms): 402 s on 32 vCPUs (AMD EPYC).", "rev-vdW-DF2 force constants of an adsorbate by finite differences in our DFT code, 3 runs (171 atoms): 1,016 to 2,294 s each on 16 vCPUs (AMD EPYC, Intel Xeon)."]}